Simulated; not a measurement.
{"title": "Dissociative adsorption, on bare Ge(100), with buckled dimers (p(2×2)): SiH(NMe₂)₃ dissociates at its bond to NMe₂", "sort": "dissociative adsorption", "process": "Steps of this sort occur in chemical vapour and atomic layer deposition. These molecules and this surface are one of many combinations that were calculated for comparison, and need not be a working process.", "equation": "SiH(NMe₂)₃ → SiH(NMe₂)₂* + NMe₂*", "notation": "A star marks what is bound to the surface. NMe₂ is dimethylamido.", "surface": "bare Ge(100), with buckled dimers (p(2×2))", "molecules": ["SiH(NMe₂)₃, tris(dimethylamino)silane (3DMAS)"], "series": [{"series": "on several surfaces: SiH(NMe₂)₃ dissociates at its bond to NMe₂", "what_changes": "the surface", "here": "bare Ge(100), with buckled dimers (p(2×2))"}, {"series": "on bare Ge(100), with buckled dimers (p(2×2)): a precursor of Si dissociates at its bond to NMe₂", "what_changes": "the rest of the precursor", "here": "SiH(NMe₂)₃"}], "method": {"slab": "The slab was cut from the bulk crystal, with 7 atomic layers and an H-capped back. The lowest 2 layers and their H are held. The cell has r²SCAN+rVV10's own lattice constants. The p(2×2) buckling stands in for the real face's closely related c(4×2). For this record DFT relaxed all but the 32 held atoms of the slab's 72 (Ge₅₆H₁₆), in a periodic cell of 11.31 by 11.31 Å at 90° (1.28 nm²) that is 27.5 Å high.", "dft": "Plane-wave PAW DFT in our DFT code, with a cutoff of 510 eV (around which the plane waves fade out), a 2×2 mesh of k-points shifted from Γ by 0.5 and 0.5 of a step, Gaussian smearing of 0.01 eV and a dipole correction. Each gas is one molecule in a box, at the same cutoff. Structures were converged on r²SCAN+rVV10's own forces, to 0.03 eV/Å unless a doubt says otherwise, by our optimiser, in which a learned potential only chooses the next point. Each energy is then a single point with a search for lower electronic states, magnetic ones included. The values in HSE06-D3(BJ), rev-vdW-DF2 and RPBE are such single points on r²SCAN+rVV10's structures, and not those methods' own minima or saddles. RPBE has no dispersion term, so can put a state that dispersion binds, as it does a large adsorbed molecule, far too high.", "search": "Paths were searched with the potential PET-MAD (PET-MAD-S 1.6, learned from r²SCAN without spin), with D3(BJ) added. From 8 choices of reacting atoms it relaxed 210 poses with the bonds half made, tried to climb from 35 of them to saddles, and drove the bonds from 20 other starts, and found 28 paths, repeats included. The choices were of these sorts: with the molecule's Si brought to a Ge atom bonded to three Ge, and its N to a Ge atom bonded to three Ge, across the bond between those; with the molecule's Si brought to a Ge atom bonded to three Ge, and its N to a Ge atom bonded to three Ge. A second learned potential made 171 further searches for saddles and relaxed 200 poses of the adsorbed gas. 5 of the lowest paths were then tried in DFT. The record gives one that runs downhill from the gas if there is one, and otherwise the lowest, preferring those without side reactions. Each saddle has a negative curvature in DFT, and was followed down on both sides. A lower path, or another reaction altogether, may exist. Any barrier between the gas and the path's start wasn't searched for in DFT.", "zero_point_terms": "They are harmonic, from the vibrations of 20 atoms at and around the reacting bonds, with all the others held. Each is for r²SCAN+rVV10's own states, and needn't suit a method whose value is between others. None is given for a value whose free molecule isn't wholly among those atoms. ", "warnings": "The optimiser's points go through the program's interface for dynamics, which can warn of a trajectory's energy whenever the search jumps to an unrelated structure. A real change of electronic state at a given structure shows against its single point, and is then listed as a doubt."}, "known_errors": ["This sort of step missed our check against measurements. Against 2 measured activation energies of water's and methanol's sticking on Si(001), with zero-point terms added, r²SCAN+rVV10 was off by 0.45 eV on average (123% of their mean size), and too low in each. On the same structures the error was 0.27 eV (74%) in HSE06-D3(BJ), 0.33 eV (92%) in rev-vdW-DF2, 0.15 eV (40%) in RPBE. An apparent activation energy of sticking is only a rough measure of the saddle's energy from the gas. No precursor was checked.", "In 97 random steps of this kind, searched with one potential, a second search with twice the tries found a path more than 0.1 eV lower, or one with no barrier, in 16, where barriers averaged 0.9 eV. Three slower ones hadn't ended, and neither search can find a mechanism that wasn't among its routes.", "On our structures, mostly of non-metals, VASP's single points repeated 133 of r²SCAN+rVV10's barriers to 0.008 eV on average (1% of their mean size), and 159 reaction energies to 0.012 eV (1%). A finer k-mesh moved such values by under 0.01 eV on average (under 1%), and by 0.17 eV at most.", "Energies are electronic ones, extrapolated to no smearing, with no zero-point, thermal or entropy terms and no spin–orbit coupling. They hold for this slab and coverage, and the slab's size wasn't varied for this case."], "doubts": ["Some of these results are doubtful; see the notes after them."], "reacting_bonds": {"site_and_mechanism": "with the molecule's Si brought to a Ge atom bonded to three Ge, and its N to a Ge atom bonded to three Ge", "bonds_to_form": ["Si73–Ge52", "N85–Ge53"], "bonds_to_break": ["Si73–N85"]}, "outcome": "One saddle was found on the path.", "values": [{"quantity": "barrier", "definition": "The energy of the saddle less that of the adsorbed complex. The path itself starts 0.45 eV above the latter, and no barrier between those two was calculated.", "eV": {"r²SCAN+rVV10": 0.99, "HSE06-D3(BJ)": 0.98, "rev-vdW-DF2": 0.97, "RPBE": 0.71}, "agreement": "The slab's 3 methods with dispersion span 0.02 eV, or 2% of r²SCAN+rVV10's value.", "zero_point_term_to_add_eV": {"r²SCAN+rVV10": -0.04}}, {"quantity": "saddle's energy from the gas", "definition": "The energy of the saddle less that of the reactants apart. It's negative where the saddle lies below the gas's level.", "eV": {"r²SCAN+rVV10": -0.59, "HSE06-D3(BJ)": -0.66, "rev-vdW-DF2": -0.26, "RPBE": 1.29}, "agreement": "The slab's 3 methods with dispersion agree on the sign, and span 0.40 eV, or 68% of r²SCAN+rVV10's value. RPBE, without dispersion, has the opposite sign to r²SCAN+rVV10."}, {"quantity": "reverse barrier", "definition": "The energy of the saddle less that of the path's end.", "eV": {"r²SCAN+rVV10": 0.71, "HSE06-D3(BJ)": 0.77, "rev-vdW-DF2": 0.69, "RPBE": 0.92}, "agreement": "The slab's 3 methods with dispersion span 0.08 eV, or 11% of r²SCAN+rVV10's value.", "zero_point_term_to_add_eV": {"r²SCAN+rVV10": 0.01}}, {"quantity": "largest rise", "definition": "Each method's own largest rise from one state to a later one, between the reactants and the products, among the states that it calculated. In r²SCAN+rVV10 it's from the adsorbed complex to the saddle.", "eV": {"r²SCAN+rVV10": 0.99, "HSE06-D3(BJ)": 0.98, "rev-vdW-DF2": 0.97, "RPBE": 1.29}, "agreement": "The slab's 3 methods with dispersion span 0.02 eV, or 2% of r²SCAN+rVV10's value.", "zero_point_term_to_add_eV": {"r²SCAN+rVV10": -0.04}}, {"quantity": "adsorption energy", "definition": "The energy of the adsorbed complex less that of the reactants apart. It's negative where the gas binds, before it reacts. Only places near the reacting sites were searched.", "eV": {"r²SCAN+rVV10": -1.58, "HSE06-D3(BJ)": -1.64, "rev-vdW-DF2": -1.24, "RPBE": 0.57}, "agreement": "The slab's 3 methods with dispersion agree on the sign, and span 0.40 eV, or 25% of r²SCAN+rVV10's value. RPBE, without dispersion, has the opposite sign to r²SCAN+rVV10."}, {"quantity": "reaction energy", "definition": "The energy of the path's end less that of the reactants apart. It's negative where the step releases energy. The product is the minimum in which this path ends, and may not be the lowest.", "eV": {"r²SCAN+rVV10": -1.3, "HSE06-D3(BJ)": -1.44, "rev-vdW-DF2": -0.95, "RPBE": 0.37}, "agreement": "The slab's 3 methods with dispersion agree on the sign, and span 0.49 eV, or 38% of r²SCAN+rVV10's value. RPBE, without dispersion, has the opposite sign to r²SCAN+rVV10."}, {"quantity": "reaction energy to the lowest product found", "definition": "The same equation's energy, to the lowest product of a separate search over sites and conformers, which a learned potential proposed and DFT relaxed. No path to that product was calculated. This case's series take this value. Its route or site, before it relaxed: with the molecule's Si brought to a Ge atom bonded to three Ge, and its N to a Ge atom bonded to three Ge. In it Ge52 is bonded to Si73, Ge45, Ge44 and Ge49; Ge53 is bonded to N85, Ge45, Ge46 and Ge50; Si73 is bonded to H74, N94, N76 and Ge52; N85 is bonded to C86, C84 and Ge53.", "eV": {"r²SCAN+rVV10": -1.62, "HSE06-D3(BJ)": -1.76, "rev-vdW-DF2": -1.15, "RPBE": 0.28}, "agreement": "The slab's 3 methods with dispersion agree on the sign, and span 0.61 eV, or 38% of r²SCAN+rVV10's value. RPBE, without dispersion, has the opposite sign to r²SCAN+rVV10."}], "rate_constants": {"about": "log₁₀ of rates in s⁻¹ over one saddle at one site, by harmonic transition-state theory. Each takes its method's energies, and r²SCAN+rVV10's quantum vibrations of the atoms that the zero-point terms cover, with those under 50 cm⁻¹ raised to that. The spread is that of the methods with dispersion. It isn't the whole error, since tunnelling, other paths, anharmonic motion and the other atoms' entropy are left out. None is given where a barrier is too low for the theory, or from a molecule that the method binds by under 3kT. They haven't been checked against measurements, and aren't rates of growth or etching.", "tables": [{"of": "From the adsorbed complex over the saddle. The molecule can desorb instead, so this doesn't rank gases by how readily they react. ", "rates": [{"celsius": 100, "log10_per_second": {"r²SCAN+rVV10": -0.3, "HSE06-D3(BJ)": -0.1, "rev-vdW-DF2": 0.0, "RPBE": null}, "spread_in_decades": 0.3}, {"celsius": 200, "log10_per_second": {"r²SCAN+rVV10": 2.5, "HSE06-D3(BJ)": 2.6, "rev-vdW-DF2": 2.7, "RPBE": null}, "spread_in_decades": 0.2}, {"celsius": 300, "log10_per_second": {"r²SCAN+rVV10": 4.3, "HSE06-D3(BJ)": 4.4, "rev-vdW-DF2": 4.4, "RPBE": null}, "spread_in_decades": 0.1}, {"celsius": 400, "log10_per_second": {"r²SCAN+rVV10": 5.5, "HSE06-D3(BJ)": 5.6, "rev-vdW-DF2": 5.7, "RPBE": null}, "spread_in_decades": 0.2}]}, {"of": "Backwards from the path's end over the saddle.", "rates": [{"celsius": 100, "log10_per_second": {"r²SCAN+rVV10": 2.4, "HSE06-D3(BJ)": 1.5, "rev-vdW-DF2": 2.6, "RPBE": -0.5}, "spread_in_decades": 1.1}, {"celsius": 200, "log10_per_second": {"r²SCAN+rVV10": 4.4, "HSE06-D3(BJ)": 3.7, "rev-vdW-DF2": 4.6, "RPBE": 2.1}, "spread_in_decades": 0.9}, {"celsius": 300, "log10_per_second": {"r²SCAN+rVV10": 5.7, "HSE06-D3(BJ)": 5.1, "rev-vdW-DF2": 5.9, "RPBE": 3.8}, "spread_in_decades": 0.8}, {"celsius": 400, "log10_per_second": {"r²SCAN+rVV10": 6.7, "HSE06-D3(BJ)": 6.2, "rev-vdW-DF2": 6.8, "RPBE": 5.0}, "spread_in_decades": 0.6}]}]}, "states": {"about": "All of these are r²SCAN+rVV10's, unless a key names another method. An atom's number is its place in the cell, and a bonded neighbour is any atom within about 1.3 times the sum of the covalent radii, which at a saddle can be a mere contact. Energies count from the surface before the step, with any arriving gas far away. An imaginary wavenumber is from DFT's curvature along a direction that the optimiser's model gave, so its size is a lower limit. Bader's charges are left out where their basins were doubtful, and on a slab with covalent bonds between like atoms, where their signs can mislead. Löwdin's are on another scale, and are too positive by the electrons that their orbitals miss, as their mean shows. A slab's gap and edges are those of the whole thin slab at its k-points, surface states and underside included, so they aren't the material's own. Those points omit Γ, so they can overstate even the slab's gap, and serve only to compare states. Where a molecule has no bound empty level, its LUMO is a state of its box. The dipole is the whole cell's, and is positive where its positive end is on top.", "in_order": [{"state": "the surface before the step", "is": "a minimum", "bonded_neighbours_Å": {"Ge52": "Ge44 2.53, Ge45 2.53, Ge49 2.53", "Ge53": "Ge46 2.44, Ge45 2.44, Ge50 2.53"}, "loewdin_charges_e": {"Ge52": -0.09, "Ge53": 0.2, "mean of all atoms": 0.03}, "gap_eV": {"r²SCAN+rVV10": 0.42, "HSE06-D3(BJ)": 0.76}, "band_edges_from_the_vacuum_eV": {"r²SCAN+rVV10": {"highest_filled": -5.0, "lowest_empty": -4.58}, "HSE06-D3(BJ)": {"highest_filled": -5.1, "lowest_empty": -4.34}}, "dipole_e_Å": -0.15}, {"state": "the arriving gas", "is": "a molecule of SiC₆H₁₉N₃", "lengths_Å": {"Si73–N85": 1.72}, "bonded_neighbours_Å": {"Si73": "H74 1.49, N76 1.71, N94 1.72, N85 1.72", "N85": "C86 1.45, C84 1.45, Si73 1.72"}, "loewdin_charges_e": {"Si73": 1.31, "N85": -0.49, "mean of all atoms": 0.04}, "homo_lumo_gap_eV": {"r²SCAN+rVV10": 4.7, "HSE06-D3(BJ)": 5.08}}, {"state": "the adsorbed complex", "is": "a minimum off the path, the lowest that was found with the gas whole, which may lie at another site", "energy_eV": -1.58, "lengths_Å": {"Si73–N85": 1.81, "N85–Ge53": 2.18, "N76–Ge54": 2.22}, "bonded_neighbours_Å": {"Ge53": "N85 2.18, Ge46 2.44, Ge45 2.50, Ge50 2.56", "Ge54": "N76 2.22, Ge46 2.45, Ge43 2.48, Ge55 2.55", "Si73": "H74 1.47, N94 1.70, N76 1.81, N85 1.81", "N76": "C77 1.48, C75 1.49, Si73 1.81, Ge54 2.22", "N85": "C86 1.48, C84 1.49, Si73 1.81, Ge53 2.18"}, "loewdin_charges_e": {"Ge53": 0.22, "Ge54": 0.24, "Si73": 1.27, "N76": -0.37, "N85": -0.37, "mean of all atoms": 0.03}, "gap_eV": {"r²SCAN+rVV10": 0.58, "HSE06-D3(BJ)": 0.92}, "dipole_e_Å": 1.08, "other_bonds_since_the_reactants": "Ge54–N76 formed"}, {"state": "the path's start", "is": "a minimum", "energy_eV": -1.14, "lengths_Å": {"Si73–Ge52": 3.88, "N85–Ge53": 2.15, "Si73–N85": 1.86}}, {"state": "the saddle", "is": "a saddle", "energy_eV": -0.59, "lengths_Å": {"Si73–Ge52": 2.46, "N85–Ge53": 1.95, "Si73–N85": 2.42}, "angles_deg": {"N85–Si73–Ge52": 112, "Si73–N85–Ge53": 101}, "imaginary_wavenumber_per_cm": 107, "bonded_neighbours_Å": {"Ge52": "Si73 2.46, Ge44 2.47, Ge45 2.49, Ge49 2.49", "Ge53": "N85 1.95, Ge45 2.46, Ge46 2.49, Ge50 2.56", "Si73": "H74 1.52, N76 1.72, N94 1.74, Ge52 2.46", "N85": "C86 1.46, C84 1.47, Ge53 1.95"}, "loewdin_charges_e": {"Ge52": -0.1, "Ge53": 0.31, "Si73": 1.04, "N85": -0.36, "mean of all atoms": 0.03}, "gap_eV": {"r²SCAN+rVV10": 0.54, "HSE06-D3(BJ)": 0.89}, "dipole_e_Å": 0.37}, {"state": "the path's end", "is": "a minimum", "energy_eV": -1.3, "lengths_Å": {"Si73–Ge52": 2.4, "N85–Ge53": 1.87, "Si73–N85": 3.76}, "bonded_neighbours_Å": {"Ge52": "Si73 2.40, Ge45 2.46, Ge44 2.46, Ge49 2.50", "Ge53": "N85 1.87, Ge45 2.46, Ge46 2.51, Ge50 2.57", "Si73": "H74 1.49, N94 1.71, N76 1.72, Ge52 2.40", "N85": "C86 1.45, C84 1.45, Ge53 1.87"}, "loewdin_charges_e": {"Ge52": -0.09, "Ge53": 0.36, "Si73": 1.02, "N85": -0.39, "mean of all atoms": 0.03}, "gap_eV": {"r²SCAN+rVV10": 0.43, "HSE06-D3(BJ)": 0.8}, "dipole_e_Å": 0.29}]}, "structures": {"about": "Positions in Å of the reacting groups and the atoms that hold them, with the vacuum along +z. The slab is periodic in its plane, so two bonded atoms may be printed a cell apart. The minima and saddles are r²SCAN+rVV10's.", "the path's start": "Ge44 7.09 1.53 13.96; Ge45 9.78 4.25 14.14; Ge46 12.70 7.23 14.05; Ge49 6.34 4.96 14.79; Ge50 8.89 8.07 15.72; Ge52 7.95 3.23 15.57; Ge53 10.71 6.29 15.25; Si73 10.43 4.72 18.15; H74 9.27 4.57 17.26; C75 9.11 6.61 19.64; N76 9.97 5.44 19.63; C77 10.18 4.88 20.95; H78 9.59 7.47 20.12; H79 8.18 6.39 20.18; H80 8.83 6.91 18.62; H81 10.65 3.90 20.88; H82 9.22 4.76 21.47; H83 10.82 5.53 21.57; C84 11.69 7.20 17.89; N85 11.52 5.89 17.20; C86 12.87 5.30 16.98; H87 10.75 7.74 17.92; H88 12.43 7.80 17.36; H89 12.05 7.04 18.92; H90 13.47 5.99 16.38; H91 12.78 4.35 16.46; H92 13.38 5.14 17.93; C93 12.41 3.07 19.21; N94 11.22 3.24 18.39; C95 10.88 2.03 17.66; H96 12.65 3.99 19.75; H97 13.27 2.79 18.60; H98 12.25 2.28 19.96; H99 10.67 1.21 18.36; H100 9.99 2.19 17.05; H101 11.70 1.72 17.01", "the saddle": "Ge44 7.07 1.44 14.02; Ge45 9.78 4.31 13.94; Ge46 12.65 7.15 14.13; Ge49 6.24 5.04 14.80; Ge50 8.87 8.03 15.69; Ge52 7.97 3.33 15.35; Ge53 10.63 6.22 15.24; Si73 9.00 4.18 17.41; H74 8.66 5.49 16.74; C75 7.47 5.79 19.08; N76 8.11 4.51 18.84; C77 7.69 3.51 19.80; H78 7.76 6.20 20.06; H79 6.38 5.70 19.08; H80 7.75 6.52 18.32; H81 8.05 2.53 19.52; H82 6.59 3.47 19.85; H83 8.05 3.74 20.81; C84 11.17 6.42 18.04; N85 11.04 5.42 16.97; C86 12.26 4.62 16.87; H87 10.23 6.97 18.14; H88 11.98 7.13 17.84; H89 11.38 5.91 18.99; H90 13.14 5.24 16.64; H91 12.15 3.88 16.08; H92 12.45 4.10 17.80; C93 10.64 2.78 19.19; N94 9.97 2.82 17.90; C95 10.34 1.68 17.09; H96 10.44 3.69 19.75; H97 11.72 2.67 19.07; H98 10.29 1.93 19.79; H99 10.02 0.74 17.56; H100 9.88 1.72 16.10; H101 11.43 1.63 16.94", "the path's end": "Ge44 7.06 1.46 14.00; Ge45 9.85 4.34 13.99; Ge46 12.66 7.16 14.11; Ge49 6.23 5.05 14.81; Ge50 8.86 8.06 15.70; Ge52 8.00 3.35 15.27; Ge53 10.65 6.26 15.32; Si73 8.23 3.14 17.65; H74 8.36 4.51 18.21; C75 5.69 3.41 18.68; N76 6.80 2.53 18.39; C77 6.43 1.14 18.25; H78 5.18 3.09 19.60; H79 4.93 3.41 17.87; H80 6.04 4.43 18.82; H81 7.31 0.53 18.04; H82 5.69 0.98 17.45; H83 5.97 0.77 19.18; C84 11.22 6.46 18.10; N85 11.05 5.54 16.99; C86 12.05 4.50 16.99; H87 10.45 7.23 18.08; H88 12.21 6.95 18.09; H89 11.13 5.91 19.05; H90 13.08 4.89 16.86; H91 11.86 3.79 16.18; H92 12.03 3.94 17.93; C93 9.96 1.90 19.36; N94 9.56 2.12 17.98; C95 10.28 1.30 17.04; H96 9.41 2.57 20.02; H97 11.03 2.09 19.48; H98 9.76 0.87 19.67; H99 10.11 0.23 17.21; H100 9.99 1.53 16.01; H101 11.37 1.48 17.11"}, "notes_on_the_results": {"doubts": ["The path's start lies 0.45 eV above the adsorbed complex. No path up to it was converged, so a higher saddle may lie there. Or a much easier way may start from that complex."]}, "run_times": ["search for the step's paths with the learned potential PET-MAD and D3(BJ) (101 atoms): 3,456 s on 16 vCPUs (AMD EPYC).", "first guesses at the step's saddles with the learned potential PET-MAD and D3(BJ) (101 atoms): 389 s on 16 vCPUs (AMD EPYC).", "searches for saddles and their ends with a learned potential, and not DFT, 3 runs (101 atoms): 25 to 295 s each on one shared H100.", "turning groups about their bonds, with no energies: 3 s on 4 vCPUs (AMD EPYC).", "relaxations with a learned potential, and not DFT, 2 runs (101 atoms): 31 to 64 s each on one shared H100.", "checks of the proposed structures with the learned potential PET-MAD and D3(BJ), 2 runs (101 atoms): 27 to 196 s each on 8 vCPUs (AMD EPYC).", "r²SCAN+rVV10 relaxation in our DFT code, with the learned potential PET-MAD choosing the steps, 9 runs (72 to 101 atoms): 51 to 263 s each on 16 vCPUs (AMD EPYC, Intel Xeon).", "r²SCAN+rVV10 single point in our DFT code, with a search for lower electronic states, 12 runs (72 to 101 atoms): 140 to 903 s each on 16 vCPUs (AMD EPYC, AMD EPYC 9755, Intel Xeon, Intel Xeon 6975P-C, Intel Xeon Platinum 8488C).", "r²SCAN+rVV10 relaxation of a molecule in our DFT code, with the learned potential PET-MAD choosing the steps (29 atoms): 38 s on 8 vCPUs (AMD EPYC).", "r²SCAN+rVV10 single point of a molecule in our DFT code, with a search for lower electronic states (29 atoms): 42 s on 8 vCPUs (AMD EPYC).", "r²SCAN+rVV10 search for saddles and their ends in our DFT code, with the learned potential PET-MAD choosing the steps (101 atoms): 1,852 s on 16 vCPUs (AMD EPYC).", "search for the lowest product with the learned potential PET-MAD and D3(BJ) (101 atoms): 585 s on 16 vCPUs (AMD EPYC).", "rev-vdW-DF2 single point in our DFT code, with a search for lower electronic states, 2 runs (72 to 101 atoms): 82 to 224 s each on 16 vCPUs (AMD EPYC).", "RPBE single point in our DFT code, with a search for lower electronic states, 2 runs (72 to 101 atoms): 85 to 321 s each on 16 vCPUs (AMD EPYC, Intel Xeon).", "HSE06-D3(BJ) single point in our DFT code, with a search for lower electronic states (101 atoms): 29 s on one H100.", "rev-vdW-DF2 single point of a molecule in our DFT code, with a search for lower electronic states (29 atoms): 35 s on 8 vCPUs (AMD EPYC).", "RPBE single point of a molecule in our DFT code, with a search for lower electronic states (29 atoms): 21 s on 8 vCPUs (AMD EPYC).", "HSE06-D3(BJ) single point of a molecule in our DFT code, with a search for lower electronic states (29 atoms): 10 s on one H200.", "HSE06-D3(BJ) single point in our DFT code, with a search for lower electronic states (72 atoms): 24 s on one H200.", "rev-vdW-DF2 single points on 3 structures in our DFT code, with a search for lower electronic states (101 atoms): 540 s on 16 vCPUs (Intel Xeon).", "RPBE single points on 3 structures in our DFT code, with a search for lower electronic states (101 atoms): 703 s on 16 vCPUs (Intel Xeon).", "HSE06-D3(BJ) single points on 3 structures in our DFT code, with a search for lower electronic states (101 atoms): 70 s on one H100.", "r²SCAN+rVV10 force constants by finite differences in our DFT code, 4 runs (72 to 101 atoms): 548 to 5,964 s each on 16 vCPUs (AMD EPYC, Intel Xeon).", "r²SCAN+rVV10 force constants by finite differences in our DFT code (29 atoms): 869 s on 8 vCPUs (Intel Xeon)."]}